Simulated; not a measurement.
{"formula": "Th7Rh3", "space_group": "P6_3mc", "property": "relaxed structure and ground state", "method": {"name": "PBE", "program": "dft", "in_general": "The crystal is relaxed with density functional theory in a plane-wave PAW code, using PBE, a GGA functional, with spin. DFT starts from a learned potential's guess (PET-MAD or PET-OMat) where that lies near the starting structure, and from the starting structure too where the guess goes far. A few collinear magnetic orders are tried wherever a moment survives, and the relaxation keeps the starting symmetry unless such an order lowers it. All this is at 0 K, for perfectly ordered crystals, without zero-point energy, spin–orbit coupling, a Hubbard U or long-range dispersion forces."}, "notes": ["Thorium has no stable isotope, so this crystal is radioactive."], "structure": {"cell": {"a": 10.03, "c": 6.298}, "sites": [["Th", "2b", "1/3", "2/3", 0], ["Th", "6c", 0.1277, 0.8723, 0.1764], ["Th", "6c", 0.4571, 0.5429, 0.4724], ["Rh", "6c", 0.1861, 0.8139, 0.7315]], "relaxed_in": "PBE", "starting_structure": "a measured one from the Crystallography Open Database", "before_relaxation": {"space_group": "P6_3mc", "cell": {"a": 10.028, "c": 6.293}, "sites": [["Th", "2b", "1/3", "2/3", 0], ["Th", "6c", 0.126, 0.874, 0.19], ["Th", "6c", 0.456, 0.544, 0.47], ["Rh", "6c", 0.185, 0.815, 0.75]]}}, "values": {"volume_Å3_per_atom": 27.43, "density_g_per_cm3": 11.7, "formation_energy_eV_per_atom": -0.576, "band_gap_eV": 0.0, "magnetic_order": "none"}, "measured": ["Measured at an unlisted temperature: a = 10.028 Å and c = 6.293 Å (Ferro and Rambaldi, Acta Crystallographica 14, 1094, 1961; COD 2310902). The relaxed volume is 0.1% larger. In the measured cell, the relaxed fractional coordinates put every atom within 0.08 Å of its measured place."], "notes_on_the_results": {"notes": ["Relaxed Th₇Rh₃: space group P6_3mc, 20 atoms in the primitive cell, 27.43 Å³ per atom, 11.70 g/cm³", "Neighbours: Th1 has 3 Rh at 3.07 Å and 12 Th at 3.64 to 3.96 Å. Th2 has 4 Rh (2 at 2.89, 1 at 2.98 and 1 at 3.64 Å) and 11 Th at 3.63 to 3.85 Å. Th3 has 4 Rh (2 at 2.89 and 2 at 3.58 Å, the nearest two 100° apart) and 11 Th at 3.48 to 3.96 Å. Rh has 9 Th (6 at 2.89 to 3.07 and 3 at 3.58 to 3.64 Å).", "Formation energy: −0.576 eV per atom, from fcc Th (space group Fm-3m) and fcc Rh (space group Fm-3m).", "Magnetism: no moments. No lower state came from starting with parallel or opposed spins.", "Band gap (PBE): none, so it is a metal. The density of states at the Fermi level, averaged over about 0.1 eV, is 1.15 per eV per atom."]}, "run_times": {"this_calculation": ["PBE single point, 9 runs (20 atoms): from 44 s (96 k-points, light settings) to 2.1 min (96 k-points, spin-polarised, light settings) on 4 vCPUs (AMD EPYC), summing to 11 min.", "PBE single point, 3 runs (20 atoms, 96 k-points, spin-polarised, light settings): 27 to 87 s each on 16 vCPUs (AMD EPYC), summing to 2.5 min.", "PBE relaxation (20 atoms, 96 k-points, 6 steps): 42 s on 16 vCPUs (AMD EPYC).", "PBE single point with band energies (20 atoms, 112 k-points, bands at 72 k-points): 50 s on 16 vCPUs (AMD EPYC).", "Together these used 1.8 vCPU-hours."]}}